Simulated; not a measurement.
{"material": "amorphous Ta₀.₈Dy₀.₂O₁.₉₇N₀.₂₂ on 4H-SiC", "family": "amorphous insulators on GaN and silicon carbide", "design": {"channel": "4H-SiC", "host": "Ta", "guest": "Dy", "share": 0.2, "nitrogen": 0.1}, "what": "one periodic stack of amorphous Ta₀.₈Dy₀.₂O₁.₉₇N₀.₂₂ and 4H-SiC(0001), with two interfaces", "formula": "Dy6Ta24C120H24N8O69Si120", "method": "Quenched from the melt with the learned potential PET-MAD, and partly relaxed in r²SCAN (our DFT code) with the channel's inner planes held. The barriers use this stack's line-up, HSE06 edges for the channel, and dielectric-dependent PBE0 edges for the vibrating glass. The channel is two mirrored halves, whose backs are capped with hydrogen and face each other across a gap.", "check_against_measurements": {"summary": "Barriers for holes were compared with 18 photoemission values from three groups, mostly of simple oxides on GaN. A change of insulator within one group's values was 0.63 eV off, against 1.03 eV for predicting no change, but among the metal oxides alone it was hardly better than predicting no change. Barriers for electrons failed the same check (1.6 eV off, no better than no change), and oxynitrides, the interface's own dipole and the other properties are unchecked.", "properties": {"barrier for holes": {"bar": "missed, with an error in a change of 0.63 eV, where 0.5 was allowed and predicting no change gives 1.03", "least_change_taken_as_resolved": "0.65 eV"}}, "failed": {"barrier for electrons": "an error in a change of 1.63 eV, against a bar of 0.50 and 1.60 for predicting no change"}}, "known_limit": "Against 12 measured cases on GaN and SiC, ten of this method's conduction edges were within about 0.8 eV, as often high as low. MgO's was about 3 eV too low, and that of an oxide of Al and Ti 1.5 eV too high. So a change in the barrier for electrons between insulators was no better than predicting none. Where our DFT code holds a lanthanide's 4f shell in the core, it uses pslibrary's PAW files with an added f projector. That projector was set by agreement with VASP, so a repeat in VASP isn't wholly independent.", "caveats": ["The learned potential treated Dy as Y. DFT has Dy with its 4f shell in the core, so the edges leave out any 4f levels.", "By our own rule, a cell is partly crystallised if its cations' strongest Bragg peak is over half a perfect crystal's. Glassy ones have 0.15 to 0.4 of it, and some lie between.", "The hybrid's gaps of these glasses can miss those of real films by about 2 eV either way. Silica's is 9.9 eV against a measured 8.9 (Afanas'ev and Stesmans, 2000), and MgO's barriers on GaN are 2.3 eV for holes and 0.1 for electrons, against a measured 1.2 and 2.8 (Supardan and colleagues, 2019)."], "quench_ps": 13.8, "partly_crystallised": false, "strongest_bragg_peak_of_the_cations": 0.179, "barriers_ev": {"electrons": -0.267, "holes": 2.059}, "r2scan_gap_at_one_k_point_ev": 1.978, "largest_force_left_ev_angstrom": 0.194, "structure_from_learned_potential": {"lattice_angstrom": [[9.228, 5.328, 0.0], [-9.228, 5.328, 0.0], [0.0, 0.0, 46.146]], "sites_fractional": [["Si", 0.9997, 0.5009, 0.5936], ["Si", 0.1723, 0.8374, 0.5945], ["Si", 0.0043, 0.0006, 0.5947], ["Si", 0.1641, 0.3328, 0.593], ["Si", 0.3369, 0.6659, 0.5961], ["Si", 0.3367, 0.1674, 0.5933], ["Si", 0.4976, 0.5005, 0.5952], ["Si", 0.6694, 0.8351, 0.5931], ["Si", 0.5031, 0.001, 0.5927], ["Si", 0.6692, 0.338, 0.5934], ["Si", 0.8395, 0.671, 0.5933], ["Si", 0.8359, 0.1685, 0.5941], ["C", 0.1699, 0.6684, 0.5818], ["C", 0.3366, 0.0013, 0.5796], ["C", 0.1691, 0.1675, 0.5807], ["C", 0.333, 0.4997, 0.5805], ["C", 0.5005, 0.833, 0.5802], ["C", 0.5015, 0.336, 0.5807], ["C", 0.668, 0.6656, 0.5812], ["C", 0.8382, 0.0028, 0.5805], ["C", 0.6693, 0.1697, 0.5806], ["C", 0.8351, 0.503, 0.5796], ["C", 0.0047, 0.8359, 0.5801], ["C", 0.9994, 0.3345, 0.5795], ["Si", 0.1676, 0.667, 0.5401], ["Si", 0.3335, 0.9998, 0.5391], ["Si", 0.1668, 0.1666, 0.5395], ["Si", 0.3333, 0.5002, 0.5396], ["Si", 0.4994, 0.8328, 0.5394], ["Si", 0.5002, 0.3341, 0.5395], ["Si", 0.6666, 0.6659, 0.5397], ["Si", 0.8346, 0.0008, 0.5395], ["Si", 0.6673, 0.1673, 0.5394], ["Si", 0.8337, 0.5006, 0.5391], ["Si", 0.0007, 0.8337, 0.5393], ["Si", 0.9996, 0.3335, 0.5391], ["C", 0.1667, 0.5, 0.5258], ["C", 0.3333, 0.8333, 0.5258], ["C", 0.1667, 1.0, 0.5258], ["C", 0.3333, 0.3333, 0.5258], ["C", 0.5, 0.6667, 0.5258], ["C", 0.5, 0.1667, 0.5258], ["C", 0.6667, 0.5, 0.5258], ["C", 0.8333, 0.8333, 0.5258], ["C", 0.6667, 1.0, 0.5258], ["C", 0.8333, 0.3333, 0.5258], ["C", 0.0, 0.6667, 0.5258], ["C", 0.0, 0.1667, 0.5258], ["Si", 0.1667, 0.5, 0.4847], ["Si", 0.3333, 0.8333, 0.4847], ["Si", 0.1667, 1.0, 0.4847], ["Si", 0.3333, 0.3333, 0.4847], ["Si", 0.5, 0.6667, 0.4847], ["Si", 0.5, 0.1667, 0.4847], ["Si", 0.6667, 0.5, 0.4847], ["Si", 0.8333, 0.8333, 0.4847], ["Si", 0.6667, 1.0, 0.4847], ["Si", 0.8333, 0.3333, 0.4847], ["Si", 0.0, 0.6667, 0.4847], ["Si", 0.0, 0.1667, 0.4847], ["C", 0.1667, 0.6667, 0.4711], ["C", 0.3333, 0.0, 0.4711], ["C", 0.1667, 0.1667, 0.4711], ["C", 0.3333, 0.5, 0.4711], ["C", 0.5, 0.8333, 0.4711], ["C", 0.5, 0.3333, 0.4711], ["C", 0.6667, 0.6667, 0.4711], ["C", 0.8333, 0.0, 0.4711], ["C", 0.6667, 0.1667, 0.4711], ["C", 0.8333, 0.5, 0.4711], ["C", 0.0, 0.8333, 0.4711], ["C", 0.0, 0.3333, 0.4711], ["Si", 0.1667, 0.6667, 0.4302], ["Si", 0.3333, 0.0, 0.4302], ["Si", 0.1667, 0.1667, 0.4302], ["Si", 0.3333, 0.5, 0.4302], ["Si", 0.5, 0.8333, 0.4302], ["Si", 0.5, 0.3333, 0.4302], ["Si", 0.6667, 0.6667, 0.4302], ["Si", 0.8333, 0.0, 0.4302], ["Si", 0.6667, 0.1667, 0.4302], ["Si", 0.8333, 0.5, 0.4302], ["Si", 0.0, 0.8333, 0.4302], ["Si", 0.0, 0.3333, 0.4302], ["C", 1.0, 0.5, 0.4166], ["C", 0.1667, 0.8333, 0.4166], ["C", 0.0, 0.0, 0.4166], ["C", 0.1667, 0.3333, 0.4166], ["C", 0.3333, 0.6667, 0.4166], ["C", 0.3333, 0.1667, 0.4166], ["C", 0.5, 0.5, 0.4166], ["C", 0.6667, 0.8333, 0.4166], ["C", 0.5, 1.0, 0.4166], ["C", 0.6667, 0.3333, 0.4166], ["C", 0.8333, 0.6667, 0.4166], ["C", 0.8333, 0.1667, 0.4166], ["Si", 1.0, 0.5, 0.3756], ["Si", 0.1667, 0.8333, 0.3756], ["Si", 0.0, 0.0, 0.3756], ["Si", 0.1667, 0.3333, 0.3756], ["Si", 0.3333, 0.6667, 0.3756], ["Si", 0.3333, 0.1667, 0.3756], ["Si", 0.5, 0.5, 0.3756], ["Si", 0.6667, 0.8333, 0.3756], ["Si", 0.5, 1.0, 0.3756], ["Si", 0.6667, 0.3333, 0.3756], ["Si", 0.8333, 0.6667, 0.3756], ["Si", 0.8333, 0.1667, 0.3756], ["C", 0.1667, 0.6667, 0.3619], ["C", 0.3333, 0.0, 0.3619], ["C", 0.1667, 0.1667, 0.3619], ["C", 0.3333, 0.5, 0.3619], ["C", 0.5, 0.8333, 0.3619], ["C", 0.5, 0.3333, 0.3619], ["C", 0.6667, 0.6667, 0.3619], ["C", 0.8333, 0.0, 0.3619], ["C", 0.6667, 0.1667, 0.3619], ["C", 0.8333, 0.5, 0.3619], ["C", 0.0, 0.8333, 0.3619], ["C", 0.0, 0.3333, 0.3619], ["H", 0.1667, 0.6667, 0.3388], ["H", 0.3333, 0.0, 0.3388], ["H", 0.1667, 0.1667, 0.3388], ["H", 0.3333, 0.5, 0.3388], ["H", 0.5, 0.8333, 0.3388], ["H", 0.5, 0.3333, 0.3388], ["H", 0.6667, 0.6667, 0.3388], ["H", 0.8333, 0.0, 0.3388], ["H", 0.6667, 0.1667, 0.3388], ["H", 0.8333, 0.5, 0.3388], ["H", 0.0, 0.8333, 0.3388], ["H", 0.0, 0.3333, 0.3388], ["Si", 0.0035, 0.5009, 0.0013], ["Si", 0.165, 0.8314, 0.0017], ["Si", 0.9984, 0.9984, 0.9989], ["Si", 0.1695, 0.3335, 0.9995], ["Si", 0.3347, 0.6675, 0.0008], ["Si", 0.3292, 0.1639, 0.0003], ["Si", 0.5012, 0.501, 0.0001], ["Si", 0.664, 0.8308, 0.999], ["Si", 0.5017, 0.0044, 0.9982], ["Si", 0.67, 0.3357, 0.0002], ["Si", 0.8324, 0.6665, 0.0007], ["Si", 0.8336, 0.1691, 0.9971], ["C", 0.1687, 0.6666, 0.0146], ["C", 0.3332, 0.9997, 0.0135], ["C", 0.1646, 0.1658, 0.0139], ["C", 0.335, 0.5009, 0.0137], ["C", 0.5003, 0.8356, 0.0129], ["C", 0.4998, 0.3328, 0.0129], ["C", 0.6661, 0.6666, 0.0138], ["C", 0.831, 1.0, 0.0117], ["C", 0.6687, 0.1686, 0.0131], ["C", 0.8356, 0.501, 0.0143], ["C", 0.9985, 0.8328, 0.0141], ["C", 0.0014, 0.3325, 0.013], ["Si", 0.1671, 0.6665, 0.0551], ["Si", 0.3337, 0.0002, 0.0544], ["Si", 0.1659, 0.1663, 0.0544], ["Si", 0.3336, 0.5001, 0.0546], ["Si", 0.5003, 0.8342, 0.0541], ["Si", 0.4999, 0.3332, 0.0543], ["Si", 0.6665, 0.6669, 0.0546], ["Si", 0.8327, 0.0003, 0.0535], ["Si", 0.6673, 0.1669, 0.054], ["Si", 0.8337, 0.5, 0.0548], ["Si", 0.9996, 0.8335, 0.0547], ["Si", 0.9998, 0.3325, 0.0541], ["C", 0.1667, 0.5, 0.0681], ["C", 0.3333, 0.8333, 0.0681], ["C", 0.1667, 1.0, 0.0681], ["C", 0.3333, 0.3333, 0.0681], ["C", 0.5, 0.6667, 0.0681], ["C", 0.5, 0.1667, 0.0681], ["C", 0.6667, 0.5, 0.0681], ["C", 0.8333, 0.8333, 0.0681], ["C", 0.6667, 1.0, 0.0681], ["C", 0.8333, 0.3333, 0.0681], ["C", 0.0, 0.6667, 0.0681], ["C", 0.0, 0.1667, 0.0681], ["Si", 0.1667, 0.5, 0.1091], ["Si", 0.3333, 0.8333, 0.1091], ["Si", 0.1667, 1.0, 0.1091], ["Si", 0.3333, 0.3333, 0.1091], ["Si", 0.5, 0.6667, 0.1091], ["Si", 0.5, 0.1667, 0.1091], ["Si", 0.6667, 0.5, 0.1091], ["Si", 0.8333, 0.8333, 0.1091], ["Si", 0.6667, 1.0, 0.1091], ["Si", 0.8333, 0.3333, 0.1091], ["Si", 0.0, 0.6667, 0.1091], ["Si", 0.0, 0.1667, 0.1091], ["C", 0.1667, 0.6667, 0.1228], ["C", 0.3333, 0.0, 0.1228], ["C", 0.1667, 0.1667, 0.1228], ["C", 0.3333, 0.5, 0.1228], ["C", 0.5, 0.8333, 0.1228], ["C", 0.5, 0.3333, 0.1228], ["C", 0.6667, 0.6667, 0.1228], ["C", 0.8333, 0.0, 0.1228], ["C", 0.6667, 0.1667, 0.1228], ["C", 0.8333, 0.5, 0.1228], ["C", 0.0, 0.8333, 0.1228], ["C", 0.0, 0.3333, 0.1228], ["Si", 0.1667, 0.6667, 0.1637], ["Si", 0.3333, 0.0, 0.1637], ["Si", 0.1667, 0.1667, 0.1637], ["Si", 0.3333, 0.5, 0.1637], ["Si", 0.5, 0.8333, 0.1637], ["Si", 0.5, 0.3333, 0.1637], ["Si", 0.6667, 0.6667, 0.1637], ["Si", 0.8333, 0.0, 0.1637], ["Si", 0.6667, 0.1667, 0.1637], ["Si", 0.8333, 0.5, 0.1637], ["Si", 0.0, 0.8333, 0.1637], ["Si", 0.0, 0.3333, 0.1637], ["C", 1.0, 0.5, 0.1772], ["C", 0.1667, 0.8333, 0.1772], ["C", 0.0, 0.0, 0.1772], ["C", 0.1667, 0.3333, 0.1772], ["C", 0.3333, 0.6667, 0.1772], ["C", 0.3333, 0.1667, 0.1772], ["C", 0.5, 0.5, 0.1772], ["C", 0.6667, 0.8333, 0.1772], ["C", 0.5, 1.0, 0.1772], ["C", 0.6667, 0.3333, 0.1772], ["C", 0.8333, 0.6667, 0.1772], ["C", 0.8333, 0.1667, 0.1772], ["Si", 1.0, 0.5, 0.2183], ["Si", 0.1667, 0.8333, 0.2183], ["Si", 0.0, 0.0, 0.2183], ["Si", 0.1667, 0.3333, 0.2183], ["Si", 0.3333, 0.6667, 0.2183], ["Si", 0.3333, 0.1667, 0.2183], ["Si", 0.5, 0.5, 0.2183], ["Si", 0.6667, 0.8333, 0.2183], ["Si", 0.5, 1.0, 0.2183], ["Si", 0.6667, 0.3333, 0.2183], ["Si", 0.8333, 0.6667, 0.2183], ["Si", 0.8333, 0.1667, 0.2183], ["C", 0.1667, 0.6667, 0.2319], ["C", 0.3333, 0.0, 0.2319], ["C", 0.1667, 0.1667, 0.2319], ["C", 0.3333, 0.5, 0.2319], ["C", 0.5, 0.8333, 0.2319], ["C", 0.5, 0.3333, 0.2319], ["C", 0.6667, 0.6667, 0.2319], ["C", 0.8333, 0.0, 0.2319], ["C", 0.6667, 0.1667, 0.2319], ["C", 0.8333, 0.5, 0.2319], ["C", 0.0, 0.8333, 0.2319], ["C", 0.0, 0.3333, 0.2319], ["H", 0.1667, 0.6667, 0.2551], ["H", 0.3333, 0.0, 0.2551], ["H", 0.1667, 0.1667, 0.2551], ["H", 0.3333, 0.5, 0.2551], ["H", 0.5, 0.8333, 0.2551], ["H", 0.5, 0.3333, 0.2551], ["H", 0.6667, 0.6667, 0.2551], ["H", 0.8333, 0.0, 0.2551], ["H", 0.6667, 0.1667, 0.2551], ["H", 0.8333, 0.5, 0.2551], ["H", 0.0, 0.8333, 0.2551], ["H", 0.0, 0.3333, 0.2551], ["O", 0.8527, 0.8815, 0.6754], ["O", 0.0039, 0.9237, 0.8928], ["O", 0.4956, 0.2075, 0.6779], ["Ta", 0.0464, 0.8675, 0.6574], ["O", 0.5448, 0.9735, 0.8039], ["O", 0.8637, 0.6779, 0.6295], ["O", 0.681, 0.5263, 0.68], ["O", 0.1607, 0.8188, 0.9665], ["O", 0.884, 0.4156, 0.6823], ["O", 0.3337, 0.206, 0.8078], ["O", 0.115, 0.3073, 0.7868], ["Ta", 0.3761, 0.0362, 0.655], ["O", 0.182, 0.4746, 0.6733], ["N", 0.9792, 0.4881, 0.6309], ["Ta", 0.6892, 0.6452, 0.8649], ["O", 0.6719, 0.6735, 0.9064], ["Dy", 0.0082, 0.5713, 0.7198], ["Ta", 0.9317, 0.0152, 0.8719], ["O", 0.3484, 0.159, 0.6285], ["O", 0.1469, 0.5426, 0.9099], ["O", 0.9454, 0.6876, 0.6811], ["O", 0.7931, 0.6635, 0.7811], ["Ta", 0.495, 0.4087, 0.8187], ["O", 0.0025, 0.6791, 0.9196], ["Ta", 0.3983, 0.551, 0.6626], ["Ta", 0.8183, 0.5015, 0.6545], ["N", 0.935, 0.8269, 0.727], ["O", 0.3825, 0.4923, 0.9169], ["O", 0.0404, 0.3914, 0.7311], ["Ta", 0.1928, 0.6835, 0.9387], ["N", 0.0144, 0.5132, 0.9633], ["O", 0.2845, 0.8634, 0.9186], ["Ta", 0.1424, 0.157, 0.8021], ["O", 0.4828, 0.2795, 0.9188], ["O", 0.5264, 0.0572, 0.8863], ["Ta", 0.4709, 0.3174, 0.7074], ["O", 0.635, 0.4262, 0.7328], ["O", 0.5927, 0.6398, 0.8258], ["Ta", 0.2043, 0.4798, 0.8122], ["O", 0.7003, 0.8852, 0.785], ["Dy", 0.6107, 0.1735, 0.9285], ["O", 0.2261, 0.7972, 0.864], ["Ta", 0.5344, 0.6678, 0.9328], ["O", 0.6615, 0.388, 0.8129], ["O", 0.3037, 0.4061, 0.8316], ["O", 0.8537, 0.6407, 0.8599], ["Ta", 0.8192, 0.8224, 0.7627], ["O", 0.3389, 0.1615, 0.7307], ["O", 0.6722, 0.2316, 0.7684], ["O", 0.3474, 0.6552, 0.6311], ["O", 0.6419, 0.8015, 0.9637], ["O", 0.6714, 0.8403, 0.6274], ["Dy", 0.0165, 0.2959, 0.9301], ["O", 0.4952, 0.5017, 0.9641], ["O", 0.2438, 0.6967, 0.7105], ["Ta", 0.7541, 0.7175, 0.698], ["O", 0.5065, 0.0076, 0.6287], ["O", 0.48, 0.4971, 0.6308], ["O", 0.1763, 0.1935, 0.917], ["O", 0.679, 0.36, 0.629], ["Ta", 0.3502, 0.3172, 0.9353], ["Dy", 0.1283, 0.9618, 0.9327], ["Ta", 0.1247, 0.9935, 0.7359], ["O", 0.5655, 0.7119, 0.6797], ["O", 0.0165, 0.9913, 0.6301], ["O", 0.0009, 0.9892, 0.9642], ["O", 0.8927, 0.1795, 0.6829], ["O", 0.0975, 0.1456, 0.7177], ["O", 0.0439, 0.101, 0.8372], ["Ta", 0.964, 0.205, 0.7208], ["O", 0.1826, 0.3379, 0.9642], ["Dy", 0.6851, 0.9689, 0.6608], ["O", 0.5529, 0.4489, 0.8608], ["Dy", 0.0303, 0.6014, 0.8726], ["N", 0.0425, 0.0027, 0.7742], ["O", 0.8146, 0.0807, 0.7461], ["Ta", 0.0111, 0.3528, 0.6538], ["N", 0.2109, 0.955, 0.6863], ["O", 0.5092, 0.0211, 0.9636], ["O", 0.8407, 0.1844, 0.9618], ["O", 0.7608, 0.8613, 0.8579], ["Ta", 0.3352, 0.8881, 0.7138], ["Ta", 0.8625, 0.5188, 0.9429], ["O", 0.4706, 0.7763, 0.9125], ["O", 0.0781, 0.4929, 0.8371], ["Ta", 0.5285, 0.7832, 0.8147], ["O", 0.5228, 0.4603, 0.7801], ["O", 0.8225, 0.6514, 0.9653], ["O", 0.9005, 0.1387, 0.8943], ["N", 0.3835, 0.4116, 0.6909], ["O", 0.47, 0.9494, 0.6811], ["O", 0.8397, 0.1723, 0.63], ["O", 0.483, 0.7998, 0.8531], ["O", 0.5012, 0.9514, 0.7403], ["O", 0.6696, 0.7402, 0.733], ["N", 0.352, 0.6589, 0.7978], ["Ta", 0.7076, 0.4407, 0.7719], ["Ta", 0.4026, 0.8648, 0.8833], ["O", 0.329, 0.6664, 0.9644], ["O", 0.8247, 0.377, 0.914], ["O", 0.2128, 0.8807, 0.7457], ["O", 0.8978, 0.5149, 0.7606], ["O", 0.6887, 0.3539, 0.9645], ["Ta", 0.6394, 0.0453, 0.7686], ["O", 0.3177, 0.1621, 0.9649], ["O", 0.1402, 0.3256, 0.6281], ["N", 0.1843, 0.8597, 0.6321]]}, "structure_after_r2scan": {"lattice_angstrom": [[9.228, 5.328, 0.0], [-9.228, 5.328, 0.0], [0.0, 0.0, 46.146]], "sites_fractional": [["Si", 0.9981, 0.4993, 0.5938], ["Si", 0.1706, 0.8374, 0.5938], ["Si", 0.0019, 0.9991, 0.5944], ["Si", 0.1635, 0.3323, 0.5933], ["Si", 0.3343, 0.6645, 0.5959], ["Si", 0.3362, 0.1676, 0.5931], ["Si", 0.4956, 0.4996, 0.5953], ["Si", 0.6672, 0.8342, 0.5933], ["Si", 0.5021, 0.0003, 0.5926], ["Si", 0.6677, 0.3385, 0.5937], ["Si", 0.8382, 0.6698, 0.5933], ["Si", 0.8344, 0.167, 0.5939], ["C", 0.168, 0.6673, 0.5818], ["C", 0.3362, 0.0015, 0.5795], ["C", 0.1679, 0.1671, 0.581], ["C", 0.3315, 0.4989, 0.5805], ["C", 0.4988, 0.832, 0.5802], ["C", 0.5006, 0.3361, 0.5807], ["C", 0.6668, 0.6652, 0.5815], ["C", 0.836, 0.0013, 0.5805], ["C", 0.6684, 0.1698, 0.5809], ["C", 0.8342, 0.5021, 0.5797], ["C", 0.0026, 0.8349, 0.5798], ["C", 0.9988, 0.3334, 0.5798], ["Si", 0.1671, 0.6667, 0.54], ["Si", 0.3336, 0.9999, 0.539], ["Si", 0.1667, 0.1666, 0.5396], ["Si", 0.333, 0.4999, 0.5396], ["Si", 0.499, 0.8325, 0.5395], ["Si", 0.5001, 0.3342, 0.5395], ["Si", 0.6664, 0.6658, 0.5398], ["Si", 0.8342, 0.0004, 0.5395], ["Si", 0.6672, 0.1674, 0.5395], ["Si", 0.8335, 0.5003, 0.5391], ["Si", 0.0004, 0.8335, 0.5392], ["Si", 0.9996, 0.3333, 0.5392], ["C", 0.1667, 0.5, 0.5258], ["C", 0.3333, 0.8333, 0.5258], ["C", 0.1667, 1.0, 0.5258], ["C", 0.3333, 0.3333, 0.5258], ["C", 0.5, 0.6667, 0.5258], ["C", 0.5, 0.1667, 0.5258], ["C", 0.6667, 0.5, 0.5258], ["C", 0.8333, 0.8333, 0.5258], ["C", 0.6667, 1.0, 0.5258], ["C", 0.8333, 0.3333, 0.5258], ["C", 0.0, 0.6667, 0.5258], ["C", 0.0, 0.1667, 0.5258], ["Si", 0.1667, 0.5, 0.4847], ["Si", 0.3333, 0.8333, 0.4847], ["Si", 0.1667, 1.0, 0.4847], ["Si", 0.3333, 0.3333, 0.4847], ["Si", 0.5, 0.6667, 0.4847], ["Si", 0.5, 0.1667, 0.4847], ["Si", 0.6667, 0.5, 0.4847], ["Si", 0.8333, 0.8333, 0.4847], ["Si", 0.6667, 1.0, 0.4847], ["Si", 0.8333, 0.3333, 0.4847], ["Si", 0.0, 0.6667, 0.4847], ["Si", 0.0, 0.1667, 0.4847], ["C", 0.1667, 0.6667, 0.4711], ["C", 0.3333, 0.0, 0.4711], ["C", 0.1667, 0.1667, 0.4711], ["C", 0.3333, 0.5, 0.4711], ["C", 0.5, 0.8333, 0.4711], ["C", 0.5, 0.3333, 0.4711], ["C", 0.6667, 0.6667, 0.4711], ["C", 0.8333, 0.0, 0.4711], ["C", 0.6667, 0.1667, 0.4711], ["C", 0.8333, 0.5, 0.4711], ["C", 0.0, 0.8333, 0.4711], ["C", 0.0, 0.3333, 0.4711], ["Si", 0.1667, 0.6667, 0.4302], ["Si", 0.3333, 0.0, 0.4302], ["Si", 0.1667, 0.1667, 0.4302], ["Si", 0.3333, 0.5, 0.4302], ["Si", 0.5, 0.8333, 0.4302], ["Si", 0.5, 0.3333, 0.4302], ["Si", 0.6667, 0.6667, 0.4302], ["Si", 0.8333, 0.0, 0.4302], ["Si", 0.6667, 0.1667, 0.4302], ["Si", 0.8333, 0.5, 0.4302], ["Si", 0.0, 0.8333, 0.4302], ["Si", 0.0, 0.3333, 0.4302], ["C", 1.0, 0.5, 0.4166], ["C", 0.1667, 0.8333, 0.4166], ["C", 0.0, 0.0, 0.4166], ["C", 0.1667, 0.3333, 0.4166], ["C", 0.3333, 0.6667, 0.4166], ["C", 0.3333, 0.1667, 0.4166], ["C", 0.5, 0.5, 0.4166], ["C", 0.6667, 0.8333, 0.4166], ["C", 0.5, 1.0, 0.4166], ["C", 0.6667, 0.3333, 0.4166], ["C", 0.8333, 0.6667, 0.4166], ["C", 0.8333, 0.1667, 0.4166], ["Si", 1.0, 0.5, 0.3756], ["Si", 0.1667, 0.8333, 0.3756], ["Si", 0.0, 0.0, 0.3756], ["Si", 0.1667, 0.3333, 0.3756], ["Si", 0.3333, 0.6667, 0.3756], ["Si", 0.3333, 0.1667, 0.3756], ["Si", 0.5, 0.5, 0.3756], ["Si", 0.6667, 0.8333, 0.3756], ["Si", 0.5, 1.0, 0.3756], ["Si", 0.6667, 0.3333, 0.3756], ["Si", 0.8333, 0.6667, 0.3756], ["Si", 0.8333, 0.1667, 0.3756], ["C", 0.1667, 0.6667, 0.3619], ["C", 0.3333, 0.0, 0.3619], ["C", 0.1667, 0.1667, 0.3619], ["C", 0.3333, 0.5, 0.3619], ["C", 0.5, 0.8333, 0.3619], ["C", 0.5, 0.3333, 0.3619], ["C", 0.6667, 0.6667, 0.3619], ["C", 0.8333, 0.0, 0.3619], ["C", 0.6667, 0.1667, 0.3619], ["C", 0.8333, 0.5, 0.3619], ["C", 0.0, 0.8333, 0.3619], ["C", 0.0, 0.3333, 0.3619], ["H", 0.1667, 0.6667, 0.3388], ["H", 0.3333, 0.0, 0.3388], ["H", 0.1667, 0.1667, 0.3388], ["H", 0.3333, 0.5, 0.3388], ["H", 0.5, 0.8333, 0.3388], ["H", 0.5, 0.3333, 0.3388], ["H", 0.6667, 0.6667, 0.3388], ["H", 0.8333, 0.0, 0.3388], ["H", 0.6667, 0.1667, 0.3388], ["H", 0.8333, 0.5, 0.3388], ["H", 0.0, 0.8333, 0.3388], ["H", 0.0, 0.3333, 0.3388], ["Si", 0.0035, 0.5, 0.001], ["Si", 0.1646, 0.8301, 0.0016], ["Si", 0.9963, 0.997, 0.9994], ["Si", 0.1669, 0.3303, 0.9999], ["Si", 0.3323, 0.6651, 0.0015], ["Si", 0.3271, 0.1618, 0.0006], ["Si", 0.4985, 0.4988, 0.0003], ["Si", 0.6611, 0.8287, 0.999], ["Si", 0.5003, 0.0035, 0.9979], ["Si", 0.6683, 0.334, 0.0002], ["Si", 0.8313, 0.6657, 0.0008], ["Si", 0.8319, 0.1676, 0.9973], ["C", 0.1674, 0.6654, 0.0147], ["C", 0.3321, 0.9984, 0.0134], ["C", 0.1632, 0.164, 0.0141], ["C", 0.3328, 0.4986, 0.0138], ["C", 0.4985, 0.8344, 0.0128], ["C", 0.4984, 0.3314, 0.0126], ["C", 0.6646, 0.6651, 0.0135], ["C", 0.8286, 0.9982, 0.0117], ["C", 0.6671, 0.1673, 0.0129], ["C", 0.8347, 0.4999, 0.014], ["C", 0.998, 0.8315, 0.0139], ["C", 1.0, 0.3312, 0.0129], ["Si", 0.1667, 0.6662, 0.0552], ["Si", 0.3334, 0.9998, 0.0544], ["Si", 0.1656, 0.166, 0.0546], ["Si", 0.3331, 0.4996, 0.0547], ["Si", 0.5, 0.8341, 0.0541], ["Si", 0.4997, 0.3329, 0.0543], ["Si", 0.6663, 0.6666, 0.0545], ["Si", 0.832, 0.9998, 0.0536], ["Si", 0.6669, 0.1666, 0.0539], ["Si", 0.8338, 0.4998, 0.0547], ["Si", 0.9995, 0.8331, 0.0546], ["Si", 0.9996, 0.3324, 0.0541], ["C", 0.1667, 0.5, 0.0681], ["C", 0.3333, 0.8333, 0.0681], ["C", 0.1667, 1.0, 0.0681], ["C", 0.3333, 0.3333, 0.0681], ["C", 0.5, 0.6667, 0.0681], ["C", 0.5, 0.1667, 0.0681], ["C", 0.6667, 0.5, 0.0681], ["C", 0.8333, 0.8333, 0.0681], ["C", 0.6667, 1.0, 0.0681], ["C", 0.8333, 0.3333, 0.0681], ["C", 0.0, 0.6667, 0.0681], ["C", 0.0, 0.1667, 0.0681], ["Si", 0.1667, 0.5, 0.1091], ["Si", 0.3333, 0.8333, 0.1091], ["Si", 0.1667, 1.0, 0.1091], ["Si", 0.3333, 0.3333, 0.1091], ["Si", 0.5, 0.6667, 0.1091], ["Si", 0.5, 0.1667, 0.1091], ["Si", 0.6667, 0.5, 0.1091], ["Si", 0.8333, 0.8333, 0.1091], ["Si", 0.6667, 1.0, 0.1091], ["Si", 0.8333, 0.3333, 0.1091], ["Si", 0.0, 0.6667, 0.1091], ["Si", 0.0, 0.1667, 0.1091], ["C", 0.1667, 0.6667, 0.1228], ["C", 0.3333, 0.0, 0.1228], ["C", 0.1667, 0.1667, 0.1228], ["C", 0.3333, 0.5, 0.1228], ["C", 0.5, 0.8333, 0.1228], ["C", 0.5, 0.3333, 0.1228], ["C", 0.6667, 0.6667, 0.1228], ["C", 0.8333, 0.0, 0.1228], ["C", 0.6667, 0.1667, 0.1228], ["C", 0.8333, 0.5, 0.1228], ["C", 0.0, 0.8333, 0.1228], ["C", 0.0, 0.3333, 0.1228], ["Si", 0.1667, 0.6667, 0.1637], ["Si", 0.3333, 0.0, 0.1637], ["Si", 0.1667, 0.1667, 0.1637], ["Si", 0.3333, 0.5, 0.1637], ["Si", 0.5, 0.8333, 0.1637], ["Si", 0.5, 0.3333, 0.1637], ["Si", 0.6667, 0.6667, 0.1637], ["Si", 0.8333, 0.0, 0.1637], ["Si", 0.6667, 0.1667, 0.1637], ["Si", 0.8333, 0.5, 0.1637], ["Si", 0.0, 0.8333, 0.1637], ["Si", 0.0, 0.3333, 0.1637], ["C", 1.0, 0.5, 0.1772], ["C", 0.1667, 0.8333, 0.1772], ["C", 0.0, 0.0, 0.1772], ["C", 0.1667, 0.3333, 0.1772], ["C", 0.3333, 0.6667, 0.1772], ["C", 0.3333, 0.1667, 0.1772], ["C", 0.5, 0.5, 0.1772], ["C", 0.6667, 0.8333, 0.1772], ["C", 0.5, 1.0, 0.1772], ["C", 0.6667, 0.3333, 0.1772], ["C", 0.8333, 0.6667, 0.1772], ["C", 0.8333, 0.1667, 0.1772], ["Si", 1.0, 0.5, 0.2183], ["Si", 0.1667, 0.8333, 0.2183], ["Si", 0.0, 0.0, 0.2183], ["Si", 0.1667, 0.3333, 0.2183], ["Si", 0.3333, 0.6667, 0.2183], ["Si", 0.3333, 0.1667, 0.2183], ["Si", 0.5, 0.5, 0.2183], ["Si", 0.6667, 0.8333, 0.2183], ["Si", 0.5, 1.0, 0.2183], ["Si", 0.6667, 0.3333, 0.2183], ["Si", 0.8333, 0.6667, 0.2183], ["Si", 0.8333, 0.1667, 0.2183], ["C", 0.1667, 0.6667, 0.2319], ["C", 0.3333, 0.0, 0.2319], ["C", 0.1667, 0.1667, 0.2319], ["C", 0.3333, 0.5, 0.2319], ["C", 0.5, 0.8333, 0.2319], ["C", 0.5, 0.3333, 0.2319], ["C", 0.6667, 0.6667, 0.2319], ["C", 0.8333, 0.0, 0.2319], ["C", 0.6667, 0.1667, 0.2319], ["C", 0.8333, 0.5, 0.2319], ["C", 0.0, 0.8333, 0.2319], ["C", 0.0, 0.3333, 0.2319], ["H", 0.1667, 0.6667, 0.2551], ["H", 0.3333, 0.0, 0.2551], ["H", 0.1667, 0.1667, 0.2551], ["H", 0.3333, 0.5, 0.2551], ["H", 0.5, 0.8333, 0.2551], ["H", 0.5, 0.3333, 0.2551], ["H", 0.6667, 0.6667, 0.2551], ["H", 0.8333, 0.0, 0.2551], ["H", 0.6667, 0.1667, 0.2551], ["H", 0.8333, 0.5, 0.2551], ["H", 0.0, 0.8333, 0.2551], ["H", 0.0, 0.3333, 0.2551], ["O", 0.836, 0.8651, 0.6743], ["O", 0.9664, 0.9085, 0.8947], ["O", 0.4871, 0.2041, 0.6782], ["Ta", 0.0378, 0.8596, 0.6566], ["O", 0.5217, 0.9621, 0.8064], ["O", 0.8648, 0.6754, 0.6294], ["O", 0.6962, 0.5409, 0.6831], ["O", 0.1604, 0.8145, 0.9662], ["O", 0.8775, 0.4029, 0.6823], ["O", 0.3148, 0.1962, 0.8092], ["O", 0.089, 0.2883, 0.7884], ["Ta", 0.3635, 0.0269, 0.6537], ["O", 0.173, 0.4682, 0.6748], ["N", 0.9748, 0.4809, 0.6312], ["Ta", 0.6643, 0.6422, 0.8661], ["O", 0.6361, 0.6741, 0.9064], ["Dy", 0.0175, 0.5784, 0.7192], ["Ta", 0.9053, 0.0075, 0.8735], ["O", 0.3493, 0.1609, 0.6285], ["O", 0.1321, 0.541, 0.9091], ["O", 0.9734, 0.6793, 0.6785], ["O", 0.7699, 0.651, 0.7813], ["Ta", 0.4755, 0.4006, 0.8195], ["O", 0.9988, 0.6809, 0.9202], ["Ta", 0.3806, 0.5379, 0.6621], ["Ta", 0.8219, 0.5011, 0.6554], ["N", 0.9004, 0.829, 0.7269], ["O", 0.3563, 0.4789, 0.9186], ["O", 0.0279, 0.3858, 0.7328], ["Ta", 0.1981, 0.6878, 0.9375], ["N", 0.0168, 0.5118, 0.9627], ["O", 0.2688, 0.8714, 0.9176], ["Ta", 0.1218, 0.1433, 0.8043], ["O", 0.4788, 0.279, 0.9187], ["O", 0.5149, 0.0486, 0.8857], ["Ta", 0.4373, 0.2843, 0.7083], ["O", 0.5935, 0.3885, 0.7341], ["O", 0.5728, 0.6312, 0.8257], ["Ta", 0.1797, 0.4671, 0.8127], ["O", 0.6803, 0.8804, 0.7875], ["Dy", 0.606, 0.1731, 0.928], ["O", 0.2024, 0.7915, 0.8637], ["Ta", 0.5023, 0.6565, 0.9355], ["O", 0.6437, 0.385, 0.8134], ["O", 0.2794, 0.3956, 0.8324], ["O", 0.8277, 0.6338, 0.8628], ["Ta", 0.7864, 0.8092, 0.7641], ["O", 0.313, 0.1088, 0.7306], ["O", 0.6603, 0.2253, 0.7721], ["O", 0.3388, 0.6499, 0.6311], ["O", 0.6308, 0.7957, 0.9636], ["O", 0.6651, 0.8401, 0.6277], ["Dy", 0.0123, 0.2979, 0.931], ["O", 0.4876, 0.4977, 0.964], ["O", 0.2558, 0.7039, 0.71], ["Ta", 0.7173, 0.714, 0.6984], ["O", 0.5061, 0.0049, 0.6288], ["O", 0.4755, 0.4952, 0.631], ["O", 0.1675, 0.1791, 0.9163], ["O", 0.678, 0.3646, 0.6294], ["Ta", 0.3378, 0.3045, 0.9354], ["Dy", 0.1055, 0.9461, 0.9326], ["Ta", 0.0916, 0.9718, 0.7389], ["O", 0.5438, 0.7061, 0.6801], ["O", 0.01, 0.9873, 0.6298], ["O", 0.9942, 0.9881, 0.9648], ["O", 0.8923, 0.1705, 0.6843], ["O", 0.0925, 0.147, 0.7242], ["O", 0.0256, 0.0904, 0.8395], ["Ta", 0.9515, 0.1991, 0.7233], ["O", 0.1764, 0.3293, 0.9644], ["Dy", 0.676, 0.9736, 0.6597], ["O", 0.5294, 0.4449, 0.8613], ["Dy", 0.0056, 0.5908, 0.874], ["N", 0.0194, 0.9811, 0.7773], ["O", 0.7923, 0.0713, 0.7469], ["Ta", 0.0036, 0.3447, 0.6544], ["N", 0.202, 0.955, 0.6838], ["O", 0.5072, 0.0198, 0.9631], ["O", 0.8377, 0.1838, 0.9619], ["O", 0.7348, 0.8573, 0.8574], ["Ta", 0.3245, 0.8931, 0.7145], ["Ta", 0.8614, 0.5178, 0.9436], ["O", 0.4136, 0.7535, 0.9154], ["O", 0.0569, 0.4836, 0.8377], ["Ta", 0.5037, 0.7721, 0.8171], ["O", 0.4997, 0.4488, 0.7805], ["O", 0.8225, 0.6518, 0.9652], ["O", 0.8824, 0.1363, 0.8958], ["N", 0.3741, 0.3983, 0.6899], ["O", 0.46, 0.9509, 0.682], ["O", 0.8382, 0.1692, 0.6301], ["O", 0.4506, 0.7712, 0.8557], ["O", 0.4752, 0.9516, 0.744], ["O", 0.635, 0.7234, 0.7361], ["N", 0.331, 0.6476, 0.7986], ["Ta", 0.6858, 0.4306, 0.7716], ["Ta", 0.3776, 0.8593, 0.8833], ["O", 0.3258, 0.6587, 0.9649], ["O", 0.8206, 0.3828, 0.9129], ["O", 0.1506, 0.8272, 0.7401], ["O", 0.8692, 0.5066, 0.7564], ["O", 0.6878, 0.3518, 0.9643], ["Ta", 0.6204, 0.0371, 0.7713], ["O", 0.3135, 0.1586, 0.9651], ["O", 0.1418, 0.3284, 0.629], ["N", 0.1849, 0.8625, 0.6313]]}, "definitions": "The barrier for holes is the channel's valence edge less the insulator's, and that for electrons is the insulator's conduction edge less the channel's. By our own rule, the glass's valence edge passes over one filled level for every 20 anions, which in oxides usually puts it 0.2 to 0.7 eV under the highest, and with nitrogen can put it further. Its conduction edge passes over up to as many empty levels that are spread over fewer than ten atoms.", "run_times": ["r²SCAN and HSE06 on the channel's crystal in our DFT code (8 atoms): 8 s on 16 vCPUs (Intel Xeon).", "melt, quench and vibrations of the glass with PET-MAD, 6 runs (99 atoms): 1,376 to 2,006 s each on 4 vCPUs (AMD EPYC).", "r²SCAN relaxation of the glass in our DFT code, 6 runs (99 atoms): 185 to 943 s each on 16 vCPUs (Intel Xeon).", "levels of the glass in our DFT code, once with HSE06 and twice with dielectric-dependent PBE0, 6 runs (99 atoms): 320 to 649 s each on 16 vCPUs (Intel Xeon).", "melt and quench of the insulator on the channel with PET-MAD, 10 runs (275 atoms): 1,006 to 1,798 s each on 16 vCPUs (AMD EPYC).", "r²SCAN relaxation of the stack in our DFT code, 10 runs (371 atoms): 267 to 948 s each on 16 vCPUs (AMD EPYC, Intel Xeon)."]}